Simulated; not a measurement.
{"formula": "CoNiAs6", "space_group": "C2/m", "property": "relaxed structure and formation energy", "method": {"name": "r²SCAN", "program": "dft", "known_error": "On compounds other than oxides and halides in our tests, it missed measured formation enthalpies by 0.06 eV per atom and volumes by 1.6% on average. Its competing phases and elements may have used any of our builds. Put on one zero, their energies agreed within 0.13 meV per atom in nine of ten, but about one magnetic run in fifty ended in another state."}, "notes": ["A learned potential took the relaxation's first steps, and DFT finished it. No distortion of lower symmetry was looked for, except any that an order of spins or orbitals brings, so the crystal may be unstable against one.", "The hull is built from a list of measured and predicted phases of these elements, in the same method. Most of those were relaxed by a learned potential and then loosely by DFT, which in a few left the potential's cell as it was.", "In our tests the cohesive energies of 22 transition metals missed by 0.4 eV per atom on average, and a compound carries its elements' errors in proportion.", "The states at the Fermi level are averaged over about 0.1 eV.", "A label such as As1 counts that element's sites, in the structure's order.", "Our list of phases has no other structure of this formula, so none was compared.", "r²SCAN puts the magnetic metals Cr, Fe and Co too low in energy beside many of their compounds, so one that has been made can seem unstable, most of all where that element is among its competing phases. In our tests, the formation energies of CoSb, Co₂P, Zr₂Co, HfCo₂, FeGe, FeSi and Cr₃Si lay about 0.1 to 0.2 eV per atom above measured ones, but those of Pt's alloys with Cr or Fe (CrPt₃, FePt, FePt₃ and Fe₃Pt) lay about as far below."], "values": {"formation_energy_eV_per_atom": -0.225, "energy_above_hull_meV_per_atom": 22, "cohesive_energy_eV_per_atom": 3.55, "band_gap_eV": 0.0, "states_at_fermi_level_per_eV_per_atom": 0.42, "unenhanced_sommerfeld_coefficient_mJ_per_K2_per_mol_of_atoms": 0.98, "density_g_per_cm3": 6.67, "volume_Å3_per_atom": 17.66, "magnetic_order": "none", "dimensions_of_bonding": 3, "is_polar": false, "nearest_neighbours_Å": {"Co–As": 2.33, "Ni–As": 2.36}, "neighbours": {"Co": "6 As (2 at 2.33, 2 at 2.34 and 2 at 2.35 Å) [CoAs₆ octahedron, angles 84 to 96°]", "Ni": "6 As (2 at 2.36, 2 at 2.37 and 2 at 2.38 Å) [NiAs₆ octahedron, angles 84 to 96°]", "As1": "2 Ni at 2.36 Å and 2 As at 2.49 and 2.58 Å", "As2": "2 Co at 2.35 Å and 2 As at 2.49 and 2.58 Å", "As3": "1 Co at 2.33 Å, 1 Ni at 2.38 Å and 2 As at 2.48 and 2.58 Å", "As4": "1 Co at 2.34 Å, 1 Ni at 2.37 Å and 2 As at 2.49 and 2.58 Å"}, "lowest_mixture_of_other_formulas": [{"formula": "CoAs3", "space_group": "Im-3", "share_of_atoms": 0.5, "formation_energy_eV_per_atom": -0.285, "structure_is_from": "the Materials Project"}, {"formula": "NiAs2", "space_group": "Pnnm", "share_of_atoms": 0.375, "formation_energy_eV_per_atom": -0.28, "structure_is_from": "the Materials Project"}, {"formula": "As", "share_of_atoms": 0.125}], "energy_above_that_mixture_meV_per_atom": 22}, "structure": {"cell": {"a": 11.658, "b": 8.264, "c": 8.266, "beta": 134.81}, "sites": [["Co", "4e", 0.25, 0.25, 0], ["Ni", "4f", 0.25, 0.25, 0.5], ["As", "4i", 0.1533, 0, 0.3038], ["As", "4i", 0.1583, 0, 0.0082], ["As", "8j", 0.0028, 0.3498, 0.847], ["As", "8j", 0.1504, 0.156, 0.6534]], "relaxed_in": "r²SCAN", "before_relaxation": {"source": "a calculated one from the Alexandria database", "space_group": "C2/m", "cell": {"a": 11.768, "b": 8.335, "c": 8.34, "beta": 134.83}, "sites": [["Co", "4e", 0.25, 0.25, 0], ["Ni", "4f", 0.25, 0.25, 0.5], ["As", "4i", 0.1527, 0, 0.3046], ["As", "4i", 0.159, 0, 0.0076], ["As", "8j", 0.0031, 0.3483, 0.8472], ["As", "8j", 0.1517, 0.1561, 0.655]]}}, "notes_on_the_results": {"notes": ["Through its 6 As, Co shares corners with 2 Co (Co–As–Co 123°) and 4 Ni. Through its 6 As, Ni shares corners with 4 Co and 2 Ni (Ni–As–Ni 122°).", "The formation energy is relative to ferromagnetic fcc Co (lower in r²SCAN than its usual form), ferromagnetic fcc Ni and black As (not its usual form).", "The relaxed crystal is itself among the listed phases, one from Alexandria.", "No lower state came from starting with parallel or opposed spins. The first, coarse run had moments, which died in the relaxation."]}, "run_times": {"relaxation_and_ground_state": ["The learned potential PET-OMat, first guess at the structure, which DFT may not use (16 atoms): 9 s on 4 vCPUs (AMD EPYC).", "r²SCAN single point, 3 runs (16 atoms): from 19 s (108 k-points, light settings) to 27 s (32 k-points, spin-polarised) on 4 vCPUs (AMD EPYC), summing to 68 s.", "r²SCAN single point, 10 runs: from 10 s (16 atoms, 144 k-points, light settings) to 53 s (32 atoms, 60 k-points, spin-polarised, light settings) on 16 vCPUs (AMD EPYC), summing to 4.5 min.", "r²SCAN relaxation, 2 runs (16 atoms, 180 k-points, spin-polarised, 5 steps): 48 to 63 s each on 16 vCPUs (AMD EPYC).", "r²SCAN single point with band energies (16 atoms, 180 k-points, bands at 249 k-points): 26 s on 16 vCPUs (AMD EPYC).", "Together these used 1.9 vCPU-hours."]}}